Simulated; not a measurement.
{"formula": "La3NTe3", "space_group": "P2_1/c", "property": "electric field gradients and quadrupole couplings", "method": {"name": "r²SCAN+rVV10", "program": "dft", "known_error": "In our tests on 74 crystals, 83 quadrupole couplings of various elements lay typically 10% from the measured ones, and within 25% four times in five, though small ones can be far off."}, "notes": ["The gradients are for atoms at rest. Vzz is the tensor's principal value of largest size. A coupling is the size of eQVzz/h, for the isotope's tabulated quadrupole moment Q (Stone, IAEA, INDC(NDS)-0833, 2021). A site's number counts its element's sites in the structure's order.", "Spin–orbit coupling is left out, which can move the gradients at and beside Te. In our tests it moved some heavy elements' by next to nothing, and Bi's in Bi₂Se₃ by over half.", "The remaining notes are on the crystal's structure and ground state.", "The gap in r²SCAN+rVV10 is typically 20 to 30% too narrow, by our tests.", "With spin–orbit coupling a gap in r²SCAN+rVV10 is usually too narrow, so it needn't be nearer the real one than the gap without."], "caution": "Some of these results are doubtful; see the notes after them.", "structure": {"cell": {"a": 8.596, "b": 12.649, "c": 8.691, "beta": 107.2}, "sites": [["La", "4e", 0.1094, 0.0221, 0.3538], ["La", "4e", 0.2769, 0.6928, 0.1998], ["La", "4e", 0.3278, 0.103, 0.7974], ["N", "4e", 0.1685, 0.5259, 0.1271], ["Te", "4e", -0.0023, 0.7336, 0.8459], ["Te", "4e", 0.2873, 0.547, 0.5714], ["Te", "4e", 0.4538, 0.1734, 0.4962]], "relaxed_in": "r²SCAN+rVV10", "starting_structure": "a guess, made by putting other elements into another crystal's structure, and relaxing or resizing it with learned potentials"}, "values": {"sites": {"La1": {"Vzz_1e21_V_per_m2": -15.0, "asymmetry": 0.82, "isotope": "139La", "quadrupole_coupling_size_MHz": 74.5, "highest_NQR_line_MHz": 14.8}, "La2": {"Vzz_1e21_V_per_m2": -16.2, "asymmetry": 0.76, "isotope": "139La", "quadrupole_coupling_size_MHz": 80.5, "highest_NQR_line_MHz": 16.2}, "La3": {"Vzz_1e21_V_per_m2": -14.8, "asymmetry": 0.34, "isotope": "139La", "quadrupole_coupling_size_MHz": 73.9, "highest_NQR_line_MHz": 15.6}, "N": {"Vzz_1e21_V_per_m2": 1.02, "asymmetry": 0.38, "Vzz_axis": "at 86° to its shortest bond (to La)", "isotope": "14N", "quadrupole_coupling_size_MHz": 0.505, "highest_NQR_line_MHz": 0.426}, "Te1": {"Vzz_1e21_V_per_m2": 6.36, "asymmetry": 0.8}, "Te2": {"Vzz_1e21_V_per_m2": 5.97, "asymmetry": 0.61}, "Te3": {"Vzz_1e21_V_per_m2": -5.35, "asymmetry": 0.79}}}, "ground_state": {"method": "r²SCAN+rVV10", "program": "dft", "energy_above_hull_meV_per_atom": 29, "magnetic_order": "none"}, "notes_on_the_results": {"notes": ["By Löwdin's projections, N's p orbital along the axis of Vzz holds 1.36 electrons, and the two across it 1.36 each on average. These counts move charge from anions to cations, so they compare only between sites with like neighbours, and to about 0.03 electron. In our tests an imbalance of under 0.2 electron followed the gradient poorly.", "Where the asymmetry is near 1, Vzz's sign and axis say little.", "The remaining notes are on the crystal's structure and ground state.", "The ground state's band edges weren't searched for again with spin–orbit coupling, so its gap with that may be too wide."]}, "run_times": {"this_property": ["r²SCAN+rVV10 single point with electric field gradients (28 atoms, 48 k-points): 16 s on 16 vCPUs (AMD EPYC).", "r²SCAN+rVV10 single point (28 atoms, 48 k-points): 1.7 min on 16 vCPUs (Intel Xeon).", "Together these used 31 vCPU-minutes."]}}